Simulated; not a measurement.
{"fragment": "C", "formula": "C", "face": "NiSi(010)", "about": "Part of a network of reactions for the thermal atomic layer deposition of NiSi on itself. The slab was cut from the crystal at rev-vdW-DF2's lattice (a = 5.156, b = 3.364, c = 5.600 Å), and is 6.7 Å thick, with its lowest 40% of atoms held and Ni and Si outermost. In rev-vdW-DF2 its surface energy is 16% above that of the lowest face that was tried, (111), at chemical potentials midway between those of the film's equilibria with its two neighbouring solids. In rev-vdW-DF2's tests of this slab with Cl, CO and an adatom, a finer k-mesh than the energies' moved an energy of adsorption by up to 0.01 eV (0.9%), a wider cell (where the site was the same) by 0.05 eV (3.9%), and more held layers by 0.03 eV (2.3%), where the percentages are of those energies' mean size. Large adsorbates in the wide cell also shift the top atoms sideways, by up to 0.5 Å, which those tests don't cover. ", "method": "Plane-wave PAW DFT. rev-vdW-DF2 made the structures and vibrations, from starts that learned potentials proposed, and r²SCAN+rVV10, optB88-vdW and RPBE are single points on those structures. optB88-vdW is close kin to rev-vdW-DF2, so their agreement shows little, and RPBE has no dispersion, so it binds large fragments too weakly. A star marks what is adsorbed. Each fragment is alone in its cell on a clean face, where a film that grows is crowded and rough. Energies are electronic, with no zero-point energy unless they say so. The slab is Ni40Si40, with its lowest 32 atoms held, in a cell of 1.16 nm² by 20 Å, with a dipole correction. Its k-mesh is 2×2 shifted for structures and 3×3 shifted for energies, which are extrapolated from a Gaussian smearing of 0.2 eV. Each energy had a search for lower electronic states. rev-vdW-DF2's also tested for a magnet, and the other methods have spin only where it found one. Free molecules and solids were relaxed in rev-vdW-DF2 too, in cells and meshes of their own, and each method has one cutoff for them and the slab. Atoms count as bonded within 1.22 times the sum of their covalent radii plus 0.1 Å, and hollows of different stacking aren't told apart. Wavenumbers are with the slab held still, so by the reduced mass the stretch of a bond to one of its atoms is too low, by up to about half where that atom is much the lighter.", "search": "The learned potential PET-MAD relaxed 32 starts, which were made by docking it at random sites. Another learned potential relaxed 48 more starts. DFT relaxed 2 of the proposed structures.", "known_errors": ["Against 9 binding energies of H, O and small molecules on Ru, Rh and Ir, derived from measurements, the mean absolute error was 0.33 eV (29% of the mean size) in rev-vdW-DF2, 0.49 (43%) in r²SCAN+rVV10, 0.33 (29%) in optB88-vdW and 0.29 (25%) in RPBE. In rev-vdW-DF2, all of them were too strong. RPBE's error is mostly that of NH₃ and two alkanes, which it binds too weakly or not at all. In rev-vdW-DF2, 7 differences between them of over 0.2 eV (0.61 on average) were 25% off, and 100% had the right sign. So rev-vdW-DF2 missed our pass mark (0.2 eV and 25%, with differences under 50% off and 85% right in sign). Trends between faces are barely tested. No measured case had a halogen, a precursor or a large ligand, or was on Mo or a compound.", "A random 75 early fragments were searched again, about three times as hard and from another seed. In rev-vdW-DF2 that found a state over 0.1 eV lower (3% of a mean formation energy) in 6 of them, by at most 0.8 eV. The larger ones among them had had about 50 to 65 starts on PET-MAD, where later ones have 112."], "formation_energy_eV": {"reaction": "CH4(g) → C* + 2 H2(g)", "rev-vdW-DF2": 1.79, "r²SCAN+rVV10": 1.84, "optB88-vdW": 1.79, "RPBE": 2.12, "range": "0.33 eV, 18% of their mean size (0.05 eV without RPBE)", "signs": "agree"}, "in_rev-vdW-DF2": {"bonded": "C to 2 Ni and 2 Si", "bonds_to_the_slab_Å": {"C1–Si(s)": [1.81, 1.82], "C1–Ni(s)": [1.94, 2.17]}, "bader_charge_e": -1.86, "work_function_eV": {"clean": 5.01, "with_it": 5.04}, "d_band_centre_of_the_bonded_atoms_when_clean_eV": -2.02, "largest_move_of_a_slab_atom_Å": 0.25, "wavenumbers_cm-1": "373 486 821", "poses_and_their_eV_above_it_on_the_structures_mesh": [["C to 2 Ni and 2 Si", 0.0], ["C to 3 Ni and 1 Si", 0.58]], "structure_Å": "C1 0.00 0.00 0.47; Ni(s) 0.21 -0.02 -1.68; Si(s) 1.51 0.96 0.12; Si(s) -0.34 -1.76 0.18; Ni(s) -1.86 0.13 -0.04"}, "run_times": ["a search for a fragment's poses with the learned potential PET-MAD (81 atoms): 318 s on 16 vCPUs (Intel Xeon).", "relaxations with a learned potential, and not DFT (81 atoms): 5 s on one shared H100.", "rev-vdW-DF2 relaxation of a slab, 3 runs (80 to 81 atoms): 40 to 50 s each on 16 vCPUs (AMD EPYC, Intel Xeon).", "rev-vdW-DF2 single point on a slab, with a search for lower electronic states, 3 runs (80 to 81 atoms): 25 to 284 s each on 16 vCPUs (AMD EPYC).", "r²SCAN+rVV10 single point on a slab, with a search for lower electronic states, 2 runs (80 to 81 atoms): 361 to 371 s each on 16 vCPUs (Intel Xeon).", "optB88-vdW single point on a slab, with a search for lower electronic states, 2 runs (80 to 81 atoms): 36 to 90 s each on 16 vCPUs (AMD EPYC).", "RPBE single point on a slab, with a search for lower electronic states, 2 runs (80 to 81 atoms): 29 to 34 s each on 16 vCPUs (AMD EPYC).", "rev-vdW-DF2 force constants of an adsorbate by finite differences in the DFT code (81 atoms): 212 s on 16 vCPUs (Intel Xeon)."]}